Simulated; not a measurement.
{"formula": "GdAl", "space_group": "Cmcm", "property": "surface energy and work function", "of": {"face": "(0 0 1)", "terminations": ["Gd2Al, with Al at 1.40 Å beneath it as cut", "Al, with Gd2Al at 1.40 Å beneath it as cut"]}, "method": {"name": "r²SCAN on a slab", "program": "dft", "known_error": "In our r²SCAN tests on four faces of Fe and Ni, work functions were 0.25 to 1.0 eV too low, and Fe's mean surface energy matched measurement; other magnets' are untested."}, "notes": ["The slab was started in the crystal's magnetic order, and no other was tried at the face.", "The surface stress is rough: in our test on one face of a metal, it went from 0.8 to 1.9 N/m with the mesh and the thickness.", "The moments are sizes, for each element's outermost atoms, however deep those lie. Each is within a sphere whose radius is about 0.4 of its atom's shortest bond, so a change in that bond at the face changes the value by that alone.", "The slab's two sides differ, so its energy and stress are their means, and any pair of numbers is in the order of the terminations.", "The slab is bare and stoichiometric. A learned potential (PET-OMat, with Tb for Gd) chose its cut and starting positions, from which r²SCAN relaxed it, with its middle held. A reconstruction may have been missed, and no other thickness was tried.", "The remaining notes are on the crystal's structure and ground state.", "r²SCAN can choose the wrong magnetic order in a metal."], "structure": {"cell": {"a": 9.095, "b": 7.504, "c": 5.607}, "sites": [["Gd", "8g", 0.1833, 0.3473, 0.25], ["Al", "4a", 0, 0, 0], ["Al", "4c", 0, 0.6945, 0.25]], "relaxed_in": "r²SCAN", "starting_structure": "a calculated one from the Materials Project", "slab": {"atoms": 32, "thickness_A": 11.2, "surface_cell": {"a": 7.5, "b": 9.09, "gamma": 90.0}}}, "values": {"mean_surface_energy_J_per_m2": 1.21, "work_function_eV": [3.28, 4.15], "mean_tensile_surface_stress_averaged_over_directions_N_per_m": 0.5, "outer_atoms_move_out_from_slab_middle_A": [{"Gd": -0.11, "Al": -0.05}, {"Al": -0.19}], "moment_within_spheres_of_topmost_atoms_μB": [{"Gd": 7.34}, {"Gd": 7.29}], "their_moment_within_spheres_in_the_crystal_μB": [{"Gd": 7.31}, {"Gd": 7.31}]}, "ground_state": {"method": "r²SCAN", "program": "dft", "energy_above_hull_meV_per_atom": 30, "magnetic_order": "antiferromagnetic"}, "notes_on_the_results": {"notes": ["The cut breaks 23.4 Gd–Al (3.28 to 3.40 Å), 11.7 Gd–Gd (3.39 to 3.62 Å) and 5.9 Al–Al (2.69 to 2.80 Å) bonds per nm², for the two new faces together.", "Another cut of this face gives 1.19 J/m².", "The remaining notes are on the crystal's structure and ground state.", "Another structure of this formula, in space group Cmcm too but with its atoms arranged differently, lies 8 meV per atom below the crystal."]}, "run_times": {"this_property": ["The learned potential PET-OMat, first guess at the structure, which DFT may not use (16 atoms): 16 s on 4 vCPUs (AMD EPYC).", "The learned potential PET-OMat, screening and relaxations of candidate slabs, 4 runs: from 60 s (at most 96 atoms, 1 face) to 4.2 min (at most 96 atoms, 13 faces) on 16 vCPUs (AMD EPYC), summing to 8.4 min.", "r²SCAN relaxation in a fixed cell, 5 runs (32 atoms, spin-polarised, cell with vacuum): from 89 s (20 k-points, 5 steps) to 6.3 min (28 k-points, 5 steps) on 16 vCPUs (Intel Xeon), summing to 17 min.", "r²SCAN single point, 8 runs (spin-polarised): from 41 s (16 atoms, 600 k-points) to 4.5 min (32 atoms, 48 k-points, cell with vacuum) on 16 vCPUs, summing to 17 min.", "Together these used 11 vCPU-hours.", "These runs were for 5 cuts of its faces together."]}}